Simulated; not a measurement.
{"material": "amorphous Ge₂₈Sb₁₃Te₅₃Se₆", "family": "selector and phase-change alloys", "design": {"base": "Te", "second": "Se", "second_percent": 6, "third": "Sb", "third_percent": 13, "fourth": "Ge", "fourth_percent": 28}, "nominal_atomic_percent": {"Ge": 28.0, "Sb": 13.0, "Se": 6.0, "Te": 53.0}, "method": "One cell of this glass, which learned potentials quenched from the melt and DFT then relaxed. One cell's values scatter about the glass's. The melts were cooled under a load, which was chosen to bring six trial glasses near their measured densities. So fast a quench leaves more disorder than a real glass has, and the composition may really crystallise or unmix. VASP then calculated the cells in r²SCAN+rVV10 at one k-point, without spin. A cell counts as relaxed if no force is over 0.15 eV/Å. A learned potential proposes how the ions follow a strain or a field, and directions in which it slides are pinned. That can leave one cell's modulus a fifth too high. The moduli are Voigt's averages, an upper bound. Neighbours are counted within 0.4 Å of the sum of their covalent radii but not across four-membered rings, and their means are over the atoms. The mean bond length averages each kind of bond's median. The formation energy is from the elements' crystals and molecules, whose runs had their own cutoff and k-meshes, with no correction. The electrons' responses are plain r²SCAN's. The spectrum is of independent electrons on a finer mesh, with the empty bands raised by HSE06's shift. Tauc's line is fitted where α is 100,000 to 400,000 per cm. The index is at 1550 nm, from that spectrum alone. The index leaves out the defects' absorption, below the Tauc gap or under 0.25 eV in r²SCAN. A nearly gapless cell's index can be a fifth from the others'.", "check_against_measurements": {"summary": "Against measurements on chalcogenide films and glasses, this method's mean error, and its root-mean-square error in a change, were: density 3% low and 4% (32 cases, and 1 with no value); Young's modulus 14% low and 20% (32 cases); index 7% high and 11% (18 cases); dielectric constant κ 4% high and 24% (8 cases, and 2 with no value); Tauc gap 22% low and 29% (27 cases). Over amorphous materials of all sorts, they were 1% high and 2% for 50 bond lengths, and 1% high and 13% for 53 coordination numbers. Between like materials the Tauc gap did no better than predicting no change. There were too few cases to judge dielectric constant κ. No formation energy or thermal conductivity was compared.", "properties": {"density": {"bar": "met", "least_change_taken_as_resolved": "10%"}, "Young's modulus": {"bar": "missed, with an error in a change of 20%, against a bar of 13% and 44% for predicting no change", "least_change_taken_as_resolved": "22%"}, "refractive index": {"bar": "missed, with an error in a change of 11%, against a bar of 3.5% and 22% for predicting no change", "least_change_taken_as_resolved": "13%"}, "mean bond length": {"bar": "missed, with an error in a change of 2.7% among films, against a bar of 2% and 22% for predicting no change", "least_change_taken_as_resolved": "4%"}, "mean coordination number": {"bar": "missed, with an error in a change of 13% (15% among films), against a bar of 10% and 69% for predicting no change", "least_change_taken_as_resolved": "17%"}}, "failed": {"Tauc gap, between like materials": "an error in a change of 29%, against a bar of 9% and 24% for predicting no change"}}, "atoms_in_the_cell": {"Ge": 29, "Sb": 14, "Se": 6, "Te": 55}, "density_g_per_cm3": 5.607, "youngs_modulus_gpa": 24.293, "mean_coordination": 2.75, "mean_bond_length_angstrom": 2.784, "formation_energy_ev_per_atom": 0.007, "refractive_index": 4.88, "tauc_gap_ev": 0.463, "bulk_modulus_gpa": 19.661, "shear_modulus_gpa": 9.386, "hse06_gap_between_levels_at_gamma_ev": 0.6, "failures": ["It gave no response to a field. The electrons didn't reach self-consistency."], "structure_from_the_learned_potential": {"cubic_cell_side_angstrom": 14.877, "positions_angstrom": {"Ge": [[8.72, 3.961, 11.539], [8.75, 7.99, 10.102], [6.805, 1.166, 12.602], [2.671, 7.693, 13.944], [6.258, 9.371, 12.338], [10.018, 11.683, 6.22], [14.4, 7.129, 2.984], [1.351, 4.532, 11.536], [8.062, 7.84, 6.419], [3.633, 9.612, 4.418], [6.148, 5.985, 0.24], [10.664, 11.267, 10.326], [1.99, 13.522, 4.87], [7.142, 8.602, 2.785], [13.853, 9.089, 10.46], [11.565, 7.522, 6.652], [11.137, 2.512, 9.037], [2.504, 4.908, 7.225], [4.562, 12.379, 8.386], [5.153, 2.024, 8.485], [0.093, 8.076, 6.671], [8.415, 0.774, 1.372], [2.006, 11.761, 1.582], [9.625, 11.078, 2.233], [7.942, 14.041, 8.258], [14.306, 5.738, 14.833], [7.135, 5.064, 3.821], [5.448, 2.63, 1.132], [7.539, 4.628, 8.129]], "Sb": [[6.205, 10.713, 14.636], [12.249, 2.249, 12.81], [12.179, 6.059, 11.302], [0.558, 3.679, 4.088], [4.732, 14.033, 0.886], [0.589, 1.107, 9.667], [12.594, 13.622, 2.497], [4.865, 6.255, 10.876], [3.311, 14.33, 11.808], [6.456, 13.55, 4.677], [13.852, 12.99, 10.802], [13.528, 10.896, 14.27], [11.958, 3.012, 1.88], [10.63, 1.093, 5.556]], "Se": [[6.128, 1.04, 2.764], [6.294, 3.639, 10.121], [11.937, 2.949, 6.758], [13.328, 5.098, 4.042], [6.905, 7.072, 8.519], [9.946, 4.753, 9.476]], "Te": [[11.545, 12.886, 12.43], [1.928, 6.735, 5.34], [5.395, 11.395, 3.21], [7.32, 13.907, 14.214], [11.23, 0.753, 0.275], [14.836, 14.426, 6.305], [9.222, 13.477, 3.199], [3.824, 8.988, 11.481], [5.876, 7.331, 4.82], [0.634, 3.139, 6.901], [1.613, 5.802, 1.32], [3.891, 9.755, 7.145], [13.102, 12.633, 5.19], [7.905, 1.296, 6.728], [3.028, 2.378, 10.231], [0.558, 0.287, 12.425], [13.545, 1.477, 3.651], [0.753, 9.458, 0.778], [8.96, 10.016, 14.859], [2.09, 6.253, 9.443], [9.295, 9.456, 4.215], [1.201, 10.084, 7.992], [11.479, 8.809, 11.924], [7.377, 6.964, 12.511], [4.053, 14.202, 6.393], [14.488, 3.165, 14.454], [7.294, 11.836, 6.827], [9.778, 5.849, 5.783], [0.45, 10.921, 12.016], [4.748, 8.411, 0.816], [8.406, 6.356, 1.773], [3.646, 5.074, 13.15], [2.31, 0.05, 2.75], [13.079, 8.9, 5.016], [4.73, 4.737, 2.461], [9.272, 1.335, 11.477], [4.831, 4.045, 6.54], [12.196, 10.774, 2.168], [14.798, 6.835, 12.479], [7.667, 10.487, 10.435], [12.434, 7.105, 1.06], [13.459, 6.534, 8.168], [13.599, 3.364, 10.192], [3.601, 1.509, 14.56], [10.868, 4.678, 13.44], [7.555, 3.151, 14.586], [6.17, 14.249, 10.155], [9.544, 2.713, 3.482], [2.175, 13.053, 9.525], [14.787, 13.272, 0.609], [3.378, 12.233, 13.784], [10.119, 9.383, 7.896], [10.466, 13.51, 8.521], [1.313, 11.067, 4.213], [13.047, 11.053, 8.686]]}}, "structure_relaxed_by_dft": {"cubic_cell_side_angstrom": 14.959, "positions_angstrom": {"Ge": [[8.721, 4.027, 11.579], [8.855, 7.927, 10.261], [6.854, 1.281, 12.947], [2.59, 7.632, 14.096], [6.219, 9.328, 12.37], [9.937, 11.68, 5.959], [14.587, 7.097, 3.022], [1.378, 4.478, 11.585], [8.239, 7.754, 6.597], [3.533, 9.696, 4.427], [6.112, 6.08, 0.365], [10.693, 11.536, 10.377], [1.926, 13.645, 4.963], [7.082, 8.818, 2.79], [13.969, 9.101, 10.513], [11.709, 7.538, 6.561], [11.182, 2.425, 9.085], [2.562, 4.837, 7.19], [4.713, 12.574, 8.519], [5.318, 2.025, 8.443], [0.201, 8.06, 6.68], [8.467, 0.832, 1.531], [1.958, 11.913, 1.588], [9.74, 11.123, 2.095], [8.031, 14.093, 8.303], [14.414, 5.712, 14.908], [7.233, 5.267, 3.985], [5.514, 2.699, 1.317], [7.661, 4.6, 8.172]], "Sb": [[6.175, 10.716, 14.668], [12.116, 2.18, 12.867], [12.284, 6.089, 11.392], [0.609, 3.485, 3.922], [4.744, 14.184, 0.986], [0.588, 1.191, 9.628], [12.587, 13.708, 2.485], [4.757, 6.271, 10.829], [3.356, 14.527, 11.88], [6.364, 13.613, 4.815], [13.952, 13.099, 10.848], [13.673, 10.942, 14.329], [12.044, 3.142, 1.906], [10.576, 1.096, 5.517]], "Se": [[6.131, 1.078, 2.927], [6.368, 3.654, 10.139], [11.941, 2.847, 6.797], [13.528, 5.033, 4.027], [7.017, 7.059, 8.592], [10.043, 4.721, 9.553]], "Te": [[11.702, 13.062, 12.497], [2.004, 6.672, 5.314], [5.294, 11.509, 3.274], [7.341, 14.016, 14.452], [11.192, 0.844, 0.309], [14.854, 14.502, 6.428], [9.21, 13.442, 3.168], [3.765, 8.964, 11.51], [6.044, 7.612, 5.034], [1.004, 2.785, 6.692], [1.684, 5.76, 1.287], [3.871, 9.876, 7.159], [12.989, 12.855, 5.269], [7.877, 1.297, 6.805], [3.074, 2.431, 10.144], [0.557, 0.302, 12.403], [13.508, 1.451, 3.644], [0.806, 9.544, 0.754], [8.965, 10.033, 14.838], [1.948, 6.177, 9.424], [9.363, 9.549, 4.141], [1.234, 10.14, 7.987], [11.582, 8.821, 11.987], [7.3, 6.893, 12.458], [4.052, 14.354, 6.486], [14.447, 3.134, 14.55], [7.329, 11.836, 6.897], [9.865, 5.835, 5.724], [0.485, 10.986, 11.993], [4.654, 8.475, 0.878], [8.388, 6.51, 1.857], [3.682, 5.065, 13.145], [2.257, 0.104, 2.86], [13.308, 8.917, 4.97], [4.808, 4.859, 2.613], [9.269, 1.37, 11.658], [4.986, 4.12, 6.579], [12.31, 10.807, 2.102], [14.93, 6.817, 12.557], [7.743, 10.429, 10.545], [12.589, 7.135, 1.12], [13.568, 6.525, 8.122], [13.65, 3.362, 10.168], [3.654, 1.611, 14.774], [10.924, 4.712, 13.502], [7.687, 3.167, 14.86], [6.269, 14.338, 10.198], [9.56, 2.878, 3.529], [2.314, 13.165, 9.619], [14.803, 13.4, 0.574], [3.425, 12.461, 13.871], [10.199, 9.425, 7.793], [10.568, 13.656, 8.491], [1.218, 11.181, 4.238], [12.923, 10.939, 8.748]]}}, "run_times": ["melt and quench on a learned NEP in LAMMPS, and an anneal on PET-MAD-S 1.6, 6 runs (96 to 104 atoms): 714 to 967 s each on 4 vCPUs (Intel Xeon).", "r²SCAN+rVV10 relaxation in VASP, 5 runs (96 to 104 atoms): 470 to 1,080 s each on 16 vCPUs (AMD EPYC, Intel Xeon).", "r²SCAN response to a field in VASP, with no result, 2 runs: 61 to 4,702 s each on 16 vCPUs (Intel Xeon).", "r²SCAN+rVV10 elastic constants in VASP, 5 runs (96 to 104 atoms): 751 to 1,407 s each on 16 vCPUs (Intel Xeon).", "HSE06 levels in VASP, 3 runs (96 to 104 atoms): 203 to 244 s each on 16 vCPUs (AMD EPYC, Intel Xeon).", "r²SCAN optical spectrum in VASP, 3 runs (96 to 104 atoms): 521 to 860 s each on 16 vCPUs (AMD EPYC, Intel Xeon).", "r²SCAN response to a field in VASP (96 atoms): 3,188 s on 16 vCPUs (AMD EPYC).", "r²SCAN+rVV10 force constants in VASP (96 atoms): 659 s on 16 vCPUs (AMD EPYC)."]}